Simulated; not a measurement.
{"formula": "La2Ru2Ga", "space_group": "Cmce", "property": "orbital make-up of the electronic states", "method": {"name": "r²SCAN, with Löwdin's projections of the states", "program": "our DFT code", "known_error": "In our tests on 61 crystals, our DFT code and VASP agreed within 0.05 eV on a centre and 1 point on a share nine times in ten, but another choice of orbitals often changes a share by 10 to 60% of itself, and typically moves a centre by 0.1 eV, or by 0.3 for an early metal's d and 0.7 for a metal's p."}, "notes": ["Our DFT code projects the states on free atoms' orbitals, made orthogonal by Löwdin's method, and our own script averages over energy, so counts and shares are approximate.", "A shell's centre is the mean energy of the middle 80% of its filled states, over all its element's atoms, and its marks are the means around their 10% and 90% points. Its count includes its share of the bonds, so a formally empty shell has one too.", "Energies are from the Fermi level, and states are counted down to −12 eV, or −17 for La 5d, Ga 4s and Ga 4p. A shell may have gaps between its marks, so its centre is a mean and needn't be a level. Weight in a distant band can pull a mark far out, and the centre too.", "Densities of states are of both spins, and are converged to about 5%, except beside narrow peaks and in dips. Those at the Fermi level are averaged over about 0.1 eV, so beside a steep edge they take in its tail.", "The rest of the states lies in shells that aren't named, such as most elements' outer s, or in no orbital, as between the atoms. Most metals' empty p shells aren't projected on, so their neighbours' counts and shares take in part of that weight.", "The d shell of La is wide enough to take in part of the neighbours' states, so its weight in the filled states and at the Fermi level can be too high.", "The f shell of La is empty in the free atom, so its count is mixed in from other states, and its weight in the filled states and at the Fermi level depends much on the projection."], "structure": {"cell": {"a": 6.011, "b": 10.55, "c": 6.929}, "sites": [["La", "8f", 0, 0.1577, 0.4238], ["Ru", "8e", 0.25, 0.398, 0.25], ["Ga", "4a", 0, 0, 0]], "relaxed_in": "r²SCAN", "starting_structure": "a calculated one, made by putting other elements into a structure from the Materials Project or the Crystallography Open Database and relaxing it with the learned potential PET-OMat"}, "values": {"filled_shells": {"La 5d": {"electrons_per_atom": 2.1, "centre_eV": -2.15, "lower_mark_eV": -4.6, "upper_mark_eV": -0.7}, "La 4f": {"electrons_per_atom": 0.2, "centre_eV": -1.58, "lower_mark_eV": -2.9, "upper_mark_eV": -0.6}, "Ru 4d": {"electrons_per_atom": 7.4, "centre_eV": -1.86, "lower_mark_eV": -3.2, "upper_mark_eV": -0.7}, "Ga 4s": {"electrons_per_atom": 1.1, "centre_eV": -6.89, "lower_mark_eV": -7.3, "upper_mark_eV": -5.0}, "Ga 4p": {"electrons_per_atom": 2.0, "centre_eV": -2.6, "lower_mark_eV": -3.8, "upper_mark_eV": -0.8}}, "states_at_the_fermi_level_per_eV_per_atom": 0.59, "mean_states_per_eV_per_atom_in_ranges_from_the_fermi_level": {"−1.5 to 0 eV": 1.09, "−0.3 to 0 eV": 0.53, "0 to 0.3 eV": 0.53, "0 to 1.5 eV": 0.7}, "shares_at_the_fermi_level_percent": {"La 5d": 37, "Ru 4d": 34, "Ga 4p": 11, "La 4f": 3, "Ga 4s": 1, "the rest": 14}, "states_at_the_fermi_level_per_eV_per_atom_of_its_element": {"La 5d": 0.54, "La 4f": 0.046, "Ru 4d": 0.51, "Ga 4s": 0.027, "Ga 4p": 0.32}}, "ground_state": {"method": "r²SCAN", "program": "our DFT code", "energy_above_hull_meV_per_atom": 14, "magnetic_order": "none"}, "notes_on_the_results": {"notes": ["Within 1.5 eV of the Fermi level the density of states, per eV and atom and averaged over about 0.1 eV, is highest (1.83) at the lower end of that range. Within 1.5 eV of the Fermi level it is lowest (0.49) at +0.20 eV."]}, "run_times": {"this_property": ["Our DFT code, r²SCAN single point with density of states (10 atoms, 245 k-points, 1,690-point k-mesh for the density of states): 44 s on 16 vCPUs (AMD EPYC)."]}}